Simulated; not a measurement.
{"formula": "BaSrGa", "space_group": "I4mm", "property": "optical response and colour of a metal", "method": {"name": "r²SCAN+rVV10", "program": "dft", "known_error": "In our tests on 21 metals, its reflectance near 633 nm missed the measured one by 4 percentage points in the median, but by 19 to 28 in copper, TiN and AuAl₂, and in an earlier test by 38 in VN."}, "notes": ["The spectrum is that of independent particles, without local fields or spin–orbit coupling. The free electrons' damping isn't calculated, but taken as 0.1 eV. The transitions between bands are smeared by 0.1 eV, and their lifetimes, which would smooth peaks and dips, are left out.", "A reflectance is a flat surface's at normal incidence, and the colour is that of its mirror reflection in daylight. They and ε are means over polarisations. The film is free-standing and has that mean ε, and the sunlight is AM1.5G. The sphere is far smaller than the wavelength, and a value for a range is a mean over photon energy.", "These are the figures of the magnetic order that is given, and can change much with that order. The plasma energy and colour can be far off if the moments are false. Local fields would change ε most for light polarised perpendicular to its layers.", "The lowest plasmon is taken as the first energy at which ε₁ rises through zero with an ε₂ under 2, or under 5 if that zero is sharp. The strongest peak of energy loss can lie far higher. Over 8 eV ε₁ often grazes zero, so the plasmon can be many eV wide, and another zero could have counted. Its energy hasn't been tested against measurement."], "caution": "The crystal's structure or ground state is in some doubt; see the notes after the results.", "values": {"unscreened_plasma_energy_of_free_electrons_eV": 3.32, "least_unscreened_plasma_energy_over_polarisations_eV": 2.5, "polarisation_of_plasmon_and_onset": "across c", "lowest_plasmon_eV": 9.15, "interband_onset_eV": null, "reflectance_percent": {"450 nm": 49, "550 nm": 56, "633 nm": 57, "650 nm": 57}, "permittivity_at_633_nm": {"ε1": -5.7, "ε2": 11}, "interband_ε2": {"0.5 eV": 40, "0.75 eV": 41, "1 eV": 28, "1.25 eV": 20, "1.5 eV": 16, "2 eV": 10, "3 eV": 5.7, "5 eV": 3.2}, "plasmonic_quality_−ε1/ε2_at_633_nm": 0.54, "colour_CIELAB": {"L*": 79, "a*": -2, "b*": 7, "C*": 7}, "sunlight_absorbed_by_an_opaque_piece_percent": 41, "daylight_through_a_10_nm_film_percent": 44, "width_of_hyperbolic_range_eV": 0.0, "absorption_of_a_small_sphere_in_water_um2_per_um3": {"400 to 700 nm": 37, "700 to 1350 nm": 7.7}, "mean_interband_ε2_from_800_to_2500_nm": 29}, "structure": {"cell": {"a": 4.018, "c": 14.702}, "sites": [["Ba", "2a", 0, 0, 0], ["Sr", "2a", 0, 0, 0.2519], ["Ga", "2a", 0, 0, 0.6368]], "relaxed_in": "r²SCAN+rVV10", "starting_structure": "a calculated one from the Alexandria database"}, "ground_state": {"method": "r²SCAN+rVV10", "program": "dft", "energy_above_hull_meV_per_atom": 37, "magnetic_order": "ferromagnetic", "kind_of_order_is_decided_in_this_method": false}, "notes_on_the_results": {"notes": ["The free electrons' plasma energy is 3.32 eV (3.7 across c and 2.5 along c). The plasmon is given for light polarised across c, where the crystal conducts best. With the transitions between bands, the lowest plasmon lies at 9.15 eV, where that polarisation's ε₁ rises through zero and ε₂, with the free electrons' part, is 0.37.", "Up to 8 eV, the mean ε₂ of the transitions between bands has a local peak of 42 at 0.6 eV. For light polarised across c, the ε₂ of the transitions between bands is already over 1 at 0.3 eV, the lowest energy that is looked at, so no onset is given. A clear window, in which it stays under 1 just above the plasmon, is looked for only where the plasmon lies under 5 eV.", "At 633 nm, by axis, ε is −7.1 + 11i across c and −3.1 + 9.6i along c. Depending on the polarisation, it reflects 60% across c and 49% along c, a contrast of 11 points.", "Between 0.5 and 5 eV, a small sphere of it in water absorbs with its most prominent peak at 3.57 eV, where its cross-section for each volume is 79 μm² per μm³ and ε is −2.8 + 3.2i for the polarisation that absorbs most. By 5 eV that cross-section has risen further, to 118. The sphere's plasmon needs ε₁ near −3.5 and a small ε₂.", "From 0.39 eV to 0.88 eV, ε₁ is negative for one polarisation and positive for another, and that is the widest of several such stretches. But to count as hyperbolic it has to be larger in size than ε₂ in both, and no such range is 0.05 eV wide. Within that stretch it comes nearest at 0.72 eV, where ε is −17 + 45i across c and 16 + 44i along c.", "The remaining notes are on the crystal's structure and ground state.", "The magnetic order is undecided, since no order with opposed spins was tried. DFT often gives a metal weak moments that the real one lacks, so this one's may not be real."]}, "run_times": {"this_property": ["r²SCAN+rVV10 single point with independent-particle optics (3 atoms, 1,728 k-points, 60 bands, k·p interpolation between the k-points, spin-polarised): 3.0 min on 4 vCPUs (AMD EPYC)."]}}